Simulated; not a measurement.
{"formula": "La2Ni2Al", "space_group": "Immm", "property": "orbital make-up of the electronic states", "method": {"name": "r²SCAN, with Löwdin's projections of the states", "program": "our DFT code", "known_error": "In our tests on 61 crystals, our DFT code and VASP agreed within 0.05 eV on a centre and 1 point on a share nine times in ten, but another choice of orbitals often changes a share by 10 to 60% of itself, and typically moves a centre by 0.1 eV, or by 0.3 for an early metal's d and 0.7 for a metal's p."}, "notes": ["Our DFT code projects the states on free atoms' orbitals, made orthogonal by Löwdin's method, and our own script averages over energy, so counts and shares are approximate.", "A shell's centre is the mean energy of the middle 80% of its filled states, over all its element's atoms, and its marks are the means around their 10% and 90% points. Its count includes its share of the bonds, so a formally empty shell has one too.", "Energies are from the Fermi level, and states are counted down to −12 eV, or −17 for La 5d and Al 3p. A shell may have gaps between its marks, so its centre is a mean and needn't be a level. Weight in a distant band can pull a mark far out, and the centre too.", "Densities of states are of both spins, and are converged to about 5%, except beside narrow peaks and in dips. Those at the Fermi level are averaged over about 0.1 eV, so beside a steep edge they take in its tail.", "The rest of the states lies in shells that aren't named, such as most elements' outer s, or in no orbital, as between the atoms. Most metals' empty p shells aren't projected on, so their neighbours' counts and shares take in part of that weight.", "The d shell of La is wide enough to take in part of the neighbours' states, so its weight in the filled states and at the Fermi level can be too high.", "The f shell of La is empty in the free atom, so its count is mixed in from other states, and its weight in the filled states and at the Fermi level depends much on the projection."], "caution": "The crystal's structure or ground state is in some doubt; see the notes after the results.", "values": {"filled_shells": {"La 5d": {"electrons_per_atom": 2.4, "centre_eV": -2.05, "lower_mark_eV": -4.8, "upper_mark_eV": -0.3}, "La 4f": {"electrons_per_atom": 0.2, "centre_eV": -1.45, "lower_mark_eV": -3.0, "upper_mark_eV": -0.2}, "Ni 3d": {"electrons_per_atom": 8.9, "centre_eV": -1.82, "lower_mark_eV": -2.6, "upper_mark_eV": -1.0}, "Al 3p": {"electrons_per_atom": 2.2, "centre_eV": -2.14, "lower_mark_eV": -4.2, "upper_mark_eV": -0.3}}, "states_at_the_fermi_level_per_eV_per_atom": 0.75, "mean_states_per_eV_per_atom_in_ranges_from_the_fermi_level": {"−1.5 to 0 eV": 1.03, "−0.3 to 0 eV": 0.89, "0 to 0.3 eV": 0.61, "0 to 1.5 eV": 0.89}, "shares_at_the_fermi_level_percent": {"La 5d": 41, "Ni 3d": 26, "Al 3p": 17, "La 4f": 5, "the rest": 11}, "states_at_the_fermi_level_per_eV_per_atom_of_its_element": {"La 5d": 0.78, "La 4f": 0.096, "Ni 3d": 0.48, "Al 3p": 0.64}}, "structure": {"cell": {"a": 4.335, "b": 5.546, "c": 8.673}, "sites": [["La", "4i", 0, 0, 0.2998], ["Ni", "4g", 0, 0.2499, 0], ["Al", "2b", 0, 0.5, 0.5]], "relaxed_in": "r²SCAN", "starting_structure": "a calculated one from the Alexandria database"}, "ground_state": {"method": "r²SCAN", "program": "our DFT code", "energy_above_hull_meV_per_atom": 24, "magnetic_order": "none"}, "notes_on_the_results": {"notes": ["Within 1.5 eV of the Fermi level the density of states, per eV and atom and averaged over about 0.1 eV, is highest (2.01) at −1.30 eV. It stays above half of that from −2.83 to −1.12 eV, which reaches beyond those 1.5 eV. Within 1.5 eV of the Fermi level it is lowest (0.56) at +0.25 eV.", "The remaining notes are on the crystal's structure and ground state.", "Learned potentials relaxed some other structures of this formula and put them higher, and DFT didn't calculate them, so one may still be lower."]}, "run_times": {"this_property": ["Our DFT code, r²SCAN single point with density of states (5 atoms, 9×9×9 k-mesh, 17×17×17 k-mesh for the density of states): 24 s on 16 vCPUs (AMD EPYC)."]}}